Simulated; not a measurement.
{"formula": "CsNaSeCl6", "space_group": "P312", "property": "orbital make-up of the electronic states", "method": {"name": "r²SCAN+rVV10, with Löwdin's projections of the states", "program": "our DFT code", "known_error": "In our tests on 61 crystals, our DFT code and VASP agreed within 0.05 eV on a centre and 1 point on a share nine times in ten, but another choice of orbitals often changes a share by 10 to 60% of itself, and typically moves a centre by 0.1 eV, or by 0.3 for an early metal's d and 0.7 for a metal's p."}, "notes": ["Our DFT code projects the states on free atoms' orbitals, made orthogonal by Löwdin's method, and our own script averages over energy, so counts and shares are approximate.", "A shell's centre is the mean energy of the middle 80% of its filled states, over all its element's atoms, and its marks are the means around their 10% and 90% points. Its count includes its share of the bonds, so a formally empty shell has one too.", "Energies are from the valence-band top, and states are counted down to −17 eV. A shell may have gaps between its marks, so its centre is a mean and needn't be a level. Weight in a distant band can pull a mark far out, and the centre too.", "The shares of the highest filled and the lowest empty state are means over any states that are degenerate with them. Those within 0.3 eV can differ, since a flatter band nearby can outweigh that state.", "The rest of the states lies in shells that aren't named, such as most elements' outer s, or in no orbital, as between the atoms. Most metals' empty p shells aren't projected on, so their neighbours' counts and shares take in part of that weight.", "The empty d shell of Cs isn't projected on, so the other atoms' shares take in part of that weight.", "These states are calculated without spin–orbit coupling, which would split Cs 5p and Se 4p.", "The remaining notes are on the crystal's structure and ground state.", "The gap of a halide in r²SCAN+rVV10 is typically 25 to 35% too narrow, by our tests."], "structure": {"cell": {"a": 6.775, "c": 7.517}, "sites": [["Cs", "1a", 0, 0, 0], ["Na", "1d", "1/3", "2/3", 0.5], ["Se", "1f", "2/3", "1/3", 0.5], ["Cl", "6l", 0.3837, 0.0369, 0.6876]], "relaxed_in": "r²SCAN+rVV10", "starting_structure": "a calculated one from the Alexandria database"}, "values": {"filled_shells": {"Cs 5p": {"electrons_per_atom": 6.0, "centre_eV": -6.12, "lower_mark_eV": -6.2, "upper_mark_eV": -5.7}, "Se 4p": {"electrons_per_atom": 2.9, "centre_eV": null, "lower_mark_eV": null, "upper_mark_eV": -4.5}, "Cl 3p": {"electrons_per_atom": 5.5, "centre_eV": -1.2, "lower_mark_eV": -3.5, "upper_mark_eV": -0.3}}, "shares_within_0.3_eV_of_the_valence_band_top_percent": {"Cl 3p": 85, "the rest": 15}, "shares_within_0.3_eV_of_the_conduction_band_bottom_percent": {"Se 4p": 47, "Cl 3p": 44, "the rest": 9}, "shares_of_the_highest_filled_state_percent": {"Cl 3p": 84, "the rest": 16}, "shares_of_the_lowest_empty_state_percent": {"Se 4p": 47, "Cl 3p": 43, "the rest": 11}}, "ground_state": {"method": "r²SCAN+rVV10", "program": "our DFT code", "energy_above_hull_meV_per_atom": 83, "magnetic_order": "none"}, "notes_on_the_results": {"notes": ["Part of Se 4p lies far down, among the s bands, which pull its lower mark down to −13.8 eV, and can pull its centre too, which comes out at −5.45 eV, so neither is given as a value.", "The highest energy at which Cs 5p holds most of the states is −6.00 eV, and the next band begins 1.35 eV above that."]}, "run_times": {"this_property": ["Our DFT code, r²SCAN+rVV10 single point with density of states (9 atoms, 100 k-points, 800-point k-mesh for the density of states): 18 s on 16 vCPUs (Intel Xeon)."]}}